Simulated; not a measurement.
{"material": "amorphous Ti₀.₆Zr₀.₄O₂ on 4H-SiC", "family": "amorphous insulators on GaN and silicon carbide", "design": {"channel": "4H-SiC", "host": "Ti", "guest": "Zr", "share": 0.4, "nitrogen": 0}, "what": "one periodic stack of amorphous Ti₀.₆Zr₀.₄O₂ and 4H-SiC(0001), with two interfaces", "formula": "Ti19Zr13C120H24O76Si120", "method": "Quenched from the melt with the learned potential PET-MAD, and partly relaxed in r²SCAN with the channel's inner planes held. The barriers use this stack's line-up, HSE06 edges for the channel, and dielectric-dependent PBE0 edges for the vibrating glass. The channel is two mirrored halves, whose backs are capped with hydrogen and face each other across a gap.", "check_against_measurements": {"summary": "Barriers for holes were compared with 18 photoemission values from three groups, mostly of simple oxides on GaN. A change of insulator within one group's values was 0.63 eV off, against 1.03 eV for predicting no change, but among the metal oxides alone it was hardly better than predicting no change. Barriers for electrons failed the same check (1.6 eV off, no better than no change), and oxynitrides, the interface's own dipole and the other properties are unchecked.", "properties": {"barrier for holes": {"bar": "missed, with an error in a change of 0.63 eV, where 0.5 was allowed and predicting no change gives 1.03", "least_change_taken_as_resolved": "0.65 eV"}}, "failed": {"barrier for electrons": "an error in a change of 1.63 eV, against a bar of 0.50 and 1.60 for predicting no change"}}, "known_limit": "Against 12 measured cases on GaN and SiC, ten of this method's conduction edges were within about 0.8 eV, as often high as low. MgO's was about 3 eV too low, and that of an oxide of Al and Ti 1.5 eV too high. So a change in the barrier for electrons between insulators was no better than predicting none.", "caveats": ["By our own rule, a cell is partly crystallised if its cations' strongest Bragg peak is over half a perfect crystal's. Glassy ones have 0.15 to 0.4 of it, and some lie between.", "The hybrid's gaps of these glasses can miss those of real films by about 2 eV either way. Silica's is 9.9 eV against a measured 8.9 (Afanas'ev and Stesmans, 2000), and MgO's barriers on GaN are 2.3 eV for holes and 0.1 for electrons, against a measured 1.2 and 2.8 (Supardan and colleagues, 2019)."], "quench_ps": 13.8, "partly_crystallised": false, "strongest_bragg_peak_of_the_cations": 0.257, "barriers_ev": {"electrons": -0.352, "holes": 2.183}, "r2scan_gap_at_one_k_point_ev": 1.827, "largest_force_left_ev_angstrom": 0.074, "structure_from_learned_potential": {"lattice_angstrom": [[9.228, 5.328, 0.0], [-9.228, 5.328, 0.0], [0.0, 0.0, 43.693]], "sites_fractional": [["Si", 0.9985, 0.5001, 0.6278], ["Si", 0.1693, 0.8379, 0.6273], ["Si", 0.0018, 0.0007, 0.6287], ["Si", 0.1696, 0.3364, 0.6276], ["Si", 0.3381, 0.6704, 0.6274], ["Si", 0.3349, 0.166, 0.6276], ["Si", 0.5011, 0.4982, 0.6275], ["Si", 0.6674, 0.8297, 0.6264], ["Si", 0.5044, 0.9979, 0.6278], ["Si", 0.6662, 0.334, 0.6262], ["Si", 0.8322, 0.6667, 0.627], ["Si", 0.8376, 0.1704, 0.6276], ["C", 0.1679, 0.6682, 0.6144], ["C", 0.338, 0.0016, 0.6132], ["C", 0.1681, 0.1669, 0.6137], ["C", 0.3363, 0.502, 0.613], ["C", 0.5029, 0.8336, 0.6121], ["C", 0.499, 0.332, 0.6127], ["C", 0.6658, 0.6639, 0.612], ["C", 0.8354, 0.0009, 0.614], ["C", 0.6691, 0.1674, 0.6134], ["C", 0.8334, 0.5005, 0.6126], ["C", 0.0006, 0.8345, 0.6133], ["C", 0.0027, 0.3358, 0.6129], ["Si", 0.1667, 0.6668, 0.5702], ["Si", 0.3343, 0.0004, 0.5698], ["Si", 0.1667, 0.1665, 0.5701], ["Si", 0.334, 0.5006, 0.5698], ["Si", 0.5003, 0.8332, 0.5694], ["Si", 0.4995, 0.3331, 0.5695], ["Si", 0.666, 0.6658, 0.5694], ["Si", 0.8339, 0.0003, 0.5701], ["Si", 0.667, 0.1666, 0.5699], ["Si", 0.8333, 0.5001, 0.5696], ["Si", 1.0, 0.8337, 0.5699], ["Si", 0.0004, 0.3338, 0.5698], ["C", 0.1667, 0.5, 0.5553], ["C", 0.3333, 0.8333, 0.5553], ["C", 0.1667, 1.0, 0.5553], ["C", 0.3333, 0.3333, 0.5553], ["C", 0.5, 0.6667, 0.5553], ["C", 0.5, 0.1667, 0.5553], ["C", 0.6667, 0.5, 0.5553], ["C", 0.8333, 0.8333, 0.5553], ["C", 0.6667, 1.0, 0.5553], ["C", 0.8333, 0.3333, 0.5553], ["C", 0.0, 0.6667, 0.5553], ["C", 0.0, 0.1667, 0.5553], ["Si", 0.1667, 0.5, 0.512], ["Si", 0.3333, 0.8333, 0.512], ["Si", 0.1667, 1.0, 0.512], ["Si", 0.3333, 0.3333, 0.512], ["Si", 0.5, 0.6667, 0.512], ["Si", 0.5, 0.1667, 0.512], ["Si", 0.6667, 0.5, 0.512], ["Si", 0.8333, 0.8333, 0.512], ["Si", 0.6667, 1.0, 0.512], ["Si", 0.8333, 0.3333, 0.512], ["Si", 0.0, 0.6667, 0.512], ["Si", 0.0, 0.1667, 0.512], ["C", 0.1667, 0.6667, 0.4975], ["C", 0.3333, 0.0, 0.4975], ["C", 0.1667, 0.1667, 0.4975], ["C", 0.3333, 0.5, 0.4975], ["C", 0.5, 0.8333, 0.4975], ["C", 0.5, 0.3333, 0.4975], ["C", 0.6667, 0.6667, 0.4975], ["C", 0.8333, 0.0, 0.4975], ["C", 0.6667, 0.1667, 0.4975], ["C", 0.8333, 0.5, 0.4975], ["C", 0.0, 0.8333, 0.4975], ["C", 0.0, 0.3333, 0.4975], ["Si", 0.1667, 0.6667, 0.4543], ["Si", 0.3333, 0.0, 0.4543], ["Si", 0.1667, 0.1667, 0.4543], ["Si", 0.3333, 0.5, 0.4543], ["Si", 0.5, 0.8333, 0.4543], ["Si", 0.5, 0.3333, 0.4543], ["Si", 0.6667, 0.6667, 0.4543], ["Si", 0.8333, 0.0, 0.4543], ["Si", 0.6667, 0.1667, 0.4543], ["Si", 0.8333, 0.5, 0.4543], ["Si", 0.0, 0.8333, 0.4543], ["Si", 0.0, 0.3333, 0.4543], ["C", 1.0, 0.5, 0.44], ["C", 0.1667, 0.8333, 0.44], ["C", 0.0, 0.0, 0.44], ["C", 0.1667, 0.3333, 0.44], ["C", 0.3333, 0.6667, 0.44], ["C", 0.3333, 0.1667, 0.44], ["C", 0.5, 0.5, 0.44], ["C", 0.6667, 0.8333, 0.44], ["C", 0.5, 1.0, 0.44], ["C", 0.6667, 0.3333, 0.44], ["C", 0.8333, 0.6667, 0.44], ["C", 0.8333, 0.1667, 0.44], ["Si", 1.0, 0.5, 0.3967], ["Si", 0.1667, 0.8333, 0.3967], ["Si", 0.0, 0.0, 0.3967], ["Si", 0.1667, 0.3333, 0.3967], ["Si", 0.3333, 0.6667, 0.3967], ["Si", 0.3333, 0.1667, 0.3967], ["Si", 0.5, 0.5, 0.3967], ["Si", 0.6667, 0.8333, 0.3967], ["Si", 0.5, 1.0, 0.3967], ["Si", 0.6667, 0.3333, 0.3967], ["Si", 0.8333, 0.6667, 0.3967], ["Si", 0.8333, 0.1667, 0.3967], ["C", 0.1667, 0.6667, 0.3823], ["C", 0.3333, 0.0, 0.3823], ["C", 0.1667, 0.1667, 0.3823], ["C", 0.3333, 0.5, 0.3823], ["C", 0.5, 0.8333, 0.3823], ["C", 0.5, 0.3333, 0.3823], ["C", 0.6667, 0.6667, 0.3823], ["C", 0.8333, 0.0, 0.3823], ["C", 0.6667, 0.1667, 0.3823], ["C", 0.8333, 0.5, 0.3823], ["C", 0.0, 0.8333, 0.3823], ["C", 0.0, 0.3333, 0.3823], ["H", 0.1667, 0.6667, 0.3578], ["H", 0.3333, 0.0, 0.3578], ["H", 0.1667, 0.1667, 0.3578], ["H", 0.3333, 0.5, 0.3578], ["H", 0.5, 0.8333, 0.3578], ["H", 0.5, 0.3333, 0.3578], ["H", 0.6667, 0.6667, 0.3578], ["H", 0.8333, 0.0, 0.3578], ["H", 0.6667, 0.1667, 0.3578], ["H", 0.8333, 0.5, 0.3578], ["H", 0.0, 0.8333, 0.3578], ["H", 0.0, 0.3333, 0.3578], ["Si", 0.998, 0.5038, 0.0018], ["Si", 0.1641, 0.836, 0.0016], ["Si", 0.9979, 0.0003, 0.0001], ["Si", 0.1605, 0.333, 0.999], ["Si", 0.3293, 0.6687, 0.0005], ["Si", 0.3327, 0.1696, 0.0005], ["Si", 0.4973, 0.5035, 0.9984], ["Si", 0.6616, 0.8369, 0.9982], ["Si", 0.4969, 0.0028, 0.0002], ["Si", 0.6617, 0.3398, 0.9983], ["Si", 0.8371, 0.6713, 0.9977], ["Si", 0.8308, 0.1705, 0.0004], ["C", 0.1652, 0.6695, 0.0154], ["C", 0.3323, 0.0025, 0.015], ["C", 0.164, 0.1682, 0.0138], ["C", 0.3297, 0.5, 0.0134], ["C", 0.4976, 0.8361, 0.0145], ["C", 0.498, 0.3386, 0.0143], ["C", 0.6668, 0.6706, 0.012], ["C", 0.8303, 0.0017, 0.0135], ["C", 0.664, 0.1719, 0.0134], ["C", 0.8291, 0.5027, 0.0139], ["C", 0.9969, 0.8348, 0.0152], ["C", 0.9974, 0.3351, 0.0148], ["Si", 0.1667, 0.6673, 0.058], ["Si", 0.3334, 0.0003, 0.0579], ["Si", 0.1662, 0.167, 0.0573], ["Si", 0.3328, 0.4995, 0.0571], ["Si", 0.4998, 0.8339, 0.0575], ["Si", 0.5001, 0.3348, 0.0573], ["Si", 0.667, 0.6675, 0.0565], ["Si", 0.8325, 0.9998, 0.0572], ["Si", 0.6662, 0.1681, 0.0572], ["Si", 0.832, 0.5005, 0.0573], ["Si", 0.9989, 0.8332, 0.0578], ["Si", 0.9997, 0.3334, 0.0578], ["C", 0.1667, 0.5, 0.0719], ["C", 0.3333, 0.8333, 0.0719], ["C", 0.1667, 1.0, 0.0719], ["C", 0.3333, 0.3333, 0.0719], ["C", 0.5, 0.6667, 0.0719], ["C", 0.5, 0.1667, 0.0719], ["C", 0.6667, 0.5, 0.0719], ["C", 0.8333, 0.8333, 0.0719], ["C", 0.6667, 1.0, 0.0719], ["C", 0.8333, 0.3333, 0.0719], ["C", 0.0, 0.6667, 0.0719], ["C", 0.0, 0.1667, 0.0719], ["Si", 0.1667, 0.5, 0.1153], ["Si", 0.3333, 0.8333, 0.1153], ["Si", 0.1667, 1.0, 0.1153], ["Si", 0.3333, 0.3333, 0.1153], ["Si", 0.5, 0.6667, 0.1153], ["Si", 0.5, 0.1667, 0.1153], ["Si", 0.6667, 0.5, 0.1153], ["Si", 0.8333, 0.8333, 0.1153], ["Si", 0.6667, 1.0, 0.1153], ["Si", 0.8333, 0.3333, 0.1153], ["Si", 0.0, 0.6667, 0.1153], ["Si", 0.0, 0.1667, 0.1153], ["C", 0.1667, 0.6667, 0.1297], ["C", 0.3333, 0.0, 0.1297], ["C", 0.1667, 0.1667, 0.1297], ["C", 0.3333, 0.5, 0.1297], ["C", 0.5, 0.8333, 0.1297], ["C", 0.5, 0.3333, 0.1297], ["C", 0.6667, 0.6667, 0.1297], ["C", 0.8333, 0.0, 0.1297], ["C", 0.6667, 0.1667, 0.1297], ["C", 0.8333, 0.5, 0.1297], ["C", 0.0, 0.8333, 0.1297], ["C", 0.0, 0.3333, 0.1297], ["Si", 0.1667, 0.6667, 0.1729], ["Si", 0.3333, 0.0, 0.1729], ["Si", 0.1667, 0.1667, 0.1729], ["Si", 0.3333, 0.5, 0.1729], ["Si", 0.5, 0.8333, 0.1729], ["Si", 0.5, 0.3333, 0.1729], ["Si", 0.6667, 0.6667, 0.1729], ["Si", 0.8333, 0.0, 0.1729], ["Si", 0.6667, 0.1667, 0.1729], ["Si", 0.8333, 0.5, 0.1729], ["Si", 0.0, 0.8333, 0.1729], ["Si", 0.0, 0.3333, 0.1729], ["C", 1.0, 0.5, 0.1872], ["C", 0.1667, 0.8333, 0.1872], ["C", 0.0, 0.0, 0.1872], ["C", 0.1667, 0.3333, 0.1872], ["C", 0.3333, 0.6667, 0.1872], ["C", 0.3333, 0.1667, 0.1872], ["C", 0.5, 0.5, 0.1872], ["C", 0.6667, 0.8333, 0.1872], ["C", 0.5, 1.0, 0.1872], ["C", 0.6667, 0.3333, 0.1872], ["C", 0.8333, 0.6667, 0.1872], ["C", 0.8333, 0.1667, 0.1872], ["Si", 1.0, 0.5, 0.2305], ["Si", 0.1667, 0.8333, 0.2305], ["Si", 0.0, 0.0, 0.2305], ["Si", 0.1667, 0.3333, 0.2305], ["Si", 0.3333, 0.6667, 0.2305], ["Si", 0.3333, 0.1667, 0.2305], ["Si", 0.5, 0.5, 0.2305], ["Si", 0.6667, 0.8333, 0.2305], ["Si", 0.5, 1.0, 0.2305], ["Si", 0.6667, 0.3333, 0.2305], ["Si", 0.8333, 0.6667, 0.2305], ["Si", 0.8333, 0.1667, 0.2305], ["C", 0.1667, 0.6667, 0.2449], ["C", 0.3333, 0.0, 0.2449], ["C", 0.1667, 0.1667, 0.2449], ["C", 0.3333, 0.5, 0.2449], ["C", 0.5, 0.8333, 0.2449], ["C", 0.5, 0.3333, 0.2449], ["C", 0.6667, 0.6667, 0.2449], ["C", 0.8333, 0.0, 0.2449], ["C", 0.6667, 0.1667, 0.2449], ["C", 0.8333, 0.5, 0.2449], ["C", 0.0, 0.8333, 0.2449], ["C", 0.0, 0.3333, 0.2449], ["H", 0.1667, 0.6667, 0.2694], ["H", 0.3333, 0.0, 0.2694], ["H", 0.1667, 0.1667, 0.2694], ["H", 0.3333, 0.5, 0.2694], ["H", 0.5, 0.8333, 0.2694], ["H", 0.5, 0.3333, 0.2694], ["H", 0.6667, 0.6667, 0.2694], ["H", 0.8333, 0.0, 0.2694], ["H", 0.6667, 0.1667, 0.2694], ["H", 0.8333, 0.5, 0.2694], ["H", 0.0, 0.8333, 0.2694], ["H", 0.0, 0.3333, 0.2694], ["O", 0.0528, 0.1389, 0.7232], ["O", 0.0833, 0.784, 0.837], ["Ti", 0.1708, 0.9208, 0.7567], ["Ti", 0.0661, 0.0283, 0.8203], ["O", 0.1608, 0.0654, 0.7811], ["Ti", 0.8392, 0.6509, 0.7449], ["O", 0.3314, 0.6678, 0.9635], ["O", 0.2812, 0.8736, 0.7791], ["O", 0.7241, 0.5654, 0.7793], ["O", 0.7136, 0.9156, 0.8636], ["O", 0.2746, 0.5519, 0.8326], ["Zr", 0.225, 0.7174, 0.8213], ["O", 0.9386, 0.8535, 0.8974], ["O", 0.9771, 0.4926, 0.665], ["O", 0.72, 0.9847, 0.7106], ["O", 0.9533, 0.3797, 0.9143], ["O", 0.1798, 0.3507, 0.6646], ["O", 0.6571, 0.334, 0.6639], ["O", 0.5034, 0.013, 0.9623], ["Ti", 0.7565, 0.7714, 0.8805], ["O", 0.1891, 0.059, 0.8543], ["O", 0.4737, 0.3064, 0.9063], ["O", 0.4556, 0.8717, 0.8197], ["O", 0.5049, 0.6756, 0.7837], ["O", 0.2551, 0.6293, 0.7783], ["Ti", 0.6781, 0.6667, 0.6916], ["O", 0.1596, 0.3584, 0.7762], ["Ti", 0.7045, 0.1973, 0.7551], ["Ti", 0.374, 0.2223, 0.8652], ["Zr", 0.2217, 0.2385, 0.7508], ["O", 0.2907, 0.0952, 0.7263], ["O", 0.8407, 0.0706, 0.9131], ["O", 0.0125, 0.0073, 0.667], ["Ti", 0.8561, 0.3471, 0.8251], ["O", 0.1357, 0.3202, 0.9617], ["O", 0.5158, 0.6736, 0.7089], ["O", 0.5246, 0.8553, 0.9076], ["Zr", 0.8258, 0.4042, 0.6972], ["Zr", 0.463, 0.8327, 0.7703], ["O", 0.6482, 0.3534, 0.9605], ["O", 0.8616, 0.3002, 0.7836], ["O", 0.1551, 0.8415, 0.9648], ["Zr", 0.1752, 0.877, 0.8792], ["O", 0.4081, 0.3826, 0.7865], ["Ti", 0.8932, 0.1256, 0.702], ["Ti", 0.0289, 0.8639, 0.9389], ["O", 0.3709, 0.3726, 0.7198], ["O", 0.0745, 0.8439, 0.7194], ["Ti", 0.9401, 0.5366, 0.9278], ["O", 0.8834, 0.2749, 0.7254], ["Ti", 0.2019, 0.4235, 0.8699], ["O", 0.1749, 0.8666, 0.6643], ["O", 0.6198, 0.6379, 0.9088], ["O", 0.4269, 0.8547, 0.7256], ["Zr", 0.43, 0.1149, 0.9295], ["Zr", 0.3127, 0.5077, 0.6943], ["Ti", 0.5733, 0.3757, 0.7991], ["O", 0.3529, 0.6799, 0.665], ["Zr", 0.052, 0.4677, 0.761], ["O", 0.9976, 0.3725, 0.8527], ["Ti", 0.5308, 0.8582, 0.6933], ["O", 0.9972, 0.9883, 0.9623], ["O", 0.0116, 0.554, 0.8049], ["O", 0.7706, 0.4984, 0.9085], ["O", 0.7505, 0.4376, 0.8262], ["O", 0.3213, 0.3582, 0.8584], ["O", 0.6846, 0.4982, 0.712], ["O", 0.6425, 0.8429, 0.9607], ["O", 0.0034, 0.1467, 0.8309], ["O", 0.3359, 0.1628, 0.6661], ["O", 0.6454, 0.0251, 0.7687], ["Ti", 0.6146, 0.4649, 0.9288], ["O", 0.8274, 0.1672, 0.9627], ["O", 0.5133, 0.9815, 0.6648], ["O", 0.9979, 0.5112, 0.9652], ["O", 0.4018, 0.0487, 0.8795], ["O", 0.7257, 0.1646, 0.8457], ["O", 0.9026, 0.8705, 0.8168], ["O", 0.7929, 0.7666, 0.7236], ["O", 0.6232, 0.1279, 0.9116], ["O", 0.067, 0.7076, 0.9107], ["O", 0.2966, 0.786, 0.8658], ["O", 0.2089, 0.9981, 0.9182], ["O", 0.5827, 0.2509, 0.7751], ["Ti", 0.6662, 0.0169, 0.9341], ["Zr", 0.4901, 0.2938, 0.6989], ["O", 0.9248, 0.5341, 0.7351], ["O", 0.6628, 0.8123, 0.6637], ["O", 0.0825, 0.249, 0.8934], ["O", 0.8598, 0.6799, 0.9596], ["Zr", 0.4547, 0.6635, 0.9304], ["Ti", 0.342, 0.5172, 0.7955], ["Ti", 0.1519, 0.9845, 0.6907], ["O", 0.8167, 0.6668, 0.6639], ["O", 0.1707, 0.4961, 0.7231], ["O", 0.5015, 0.5158, 0.9601], ["O", 0.8516, 0.1849, 0.6651], ["Ti", 0.9939, 0.2519, 0.9315], ["O", 0.5015, 0.4881, 0.6658], ["O", 0.9896, 0.769, 0.7727], ["O", 0.296, 0.5436, 0.9004], ["Zr", 0.8842, 0.138, 0.8668], ["Zr", 0.8806, 0.6657, 0.8157], ["Zr", 0.5234, 0.9484, 0.8631], ["O", 0.7491, 0.6574, 0.8513], ["O", 0.6253, 0.2294, 0.7177], ["O", 0.3471, 0.1723, 0.9639], ["O", 0.4817, 0.2579, 0.8331]]}, "structure_after_r2scan": {"lattice_angstrom": [[9.228, 5.328, 0.0], [-9.228, 5.328, 0.0], [0.0, 0.0, 43.693]], "sites_fractional": [["Si", 0.9998, 0.5005, 0.6273], ["Si", 0.1683, 0.8387, 0.6274], ["Si", 0.0004, 0.0001, 0.6282], ["Si", 0.1695, 0.335, 0.6275], ["Si", 0.3384, 0.6694, 0.6277], ["Si", 0.3348, 0.1653, 0.6271], ["Si", 0.5024, 0.4978, 0.6273], ["Si", 0.6668, 0.8273, 0.6263], ["Si", 0.5045, 0.9963, 0.6278], ["Si", 0.6676, 0.3323, 0.6263], ["Si", 0.8318, 0.6655, 0.6267], ["Si", 0.8378, 0.1698, 0.6275], ["C", 0.1689, 0.6692, 0.6147], ["C", 0.3383, 0.0007, 0.6132], ["C", 0.1676, 0.166, 0.6135], ["C", 0.3362, 0.501, 0.6132], ["C", 0.5027, 0.8321, 0.6122], ["C", 0.5005, 0.3315, 0.6129], ["C", 0.6664, 0.6632, 0.6117], ["C", 0.8341, 0.0001, 0.6141], ["C", 0.6694, 0.166, 0.6134], ["C", 0.8337, 0.4998, 0.6126], ["C", 0.9996, 0.8338, 0.6132], ["C", 0.0029, 0.3349, 0.6129], ["Si", 0.1671, 0.6672, 0.5703], ["Si", 0.3345, 0.0001, 0.5698], ["Si", 0.1666, 0.1663, 0.57], ["Si", 0.3341, 0.5005, 0.5699], ["Si", 0.5002, 0.8328, 0.5694], ["Si", 0.4999, 0.333, 0.5696], ["Si", 0.6661, 0.6656, 0.5692], ["Si", 0.8336, 0.0001, 0.57], ["Si", 0.6671, 0.1662, 0.5698], ["Si", 0.8332, 0.4999, 0.5696], ["Si", 0.9997, 0.8335, 0.5698], ["Si", 0.0004, 0.3335, 0.5697], ["C", 0.1667, 0.5, 0.5553], ["C", 0.3333, 0.8333, 0.5553], ["C", 0.1667, 1.0, 0.5553], ["C", 0.3333, 0.3333, 0.5553], ["C", 0.5, 0.6667, 0.5553], ["C", 0.5, 0.1667, 0.5553], ["C", 0.6667, 0.5, 0.5553], ["C", 0.8333, 0.8333, 0.5553], ["C", 0.6667, 1.0, 0.5553], ["C", 0.8333, 0.3333, 0.5553], ["C", 0.0, 0.6667, 0.5553], ["C", 0.0, 0.1667, 0.5553], ["Si", 0.1667, 0.5, 0.512], ["Si", 0.3333, 0.8333, 0.512], ["Si", 0.1667, 1.0, 0.512], ["Si", 0.3333, 0.3333, 0.512], ["Si", 0.5, 0.6667, 0.512], ["Si", 0.5, 0.1667, 0.512], ["Si", 0.6667, 0.5, 0.512], ["Si", 0.8333, 0.8333, 0.512], ["Si", 0.6667, 1.0, 0.512], ["Si", 0.8333, 0.3333, 0.512], ["Si", 0.0, 0.6667, 0.512], ["Si", 0.0, 0.1667, 0.512], ["C", 0.1667, 0.6667, 0.4975], ["C", 0.3333, 0.0, 0.4975], ["C", 0.1667, 0.1667, 0.4975], ["C", 0.3333, 0.5, 0.4975], ["C", 0.5, 0.8333, 0.4975], ["C", 0.5, 0.3333, 0.4975], ["C", 0.6667, 0.6667, 0.4975], ["C", 0.8333, 0.0, 0.4975], ["C", 0.6667, 0.1667, 0.4975], ["C", 0.8333, 0.5, 0.4975], ["C", 0.0, 0.8333, 0.4975], ["C", 0.0, 0.3333, 0.4975], ["Si", 0.1667, 0.6667, 0.4543], ["Si", 0.3333, 0.0, 0.4543], ["Si", 0.1667, 0.1667, 0.4543], ["Si", 0.3333, 0.5, 0.4543], ["Si", 0.5, 0.8333, 0.4543], ["Si", 0.5, 0.3333, 0.4543], ["Si", 0.6667, 0.6667, 0.4543], ["Si", 0.8333, 0.0, 0.4543], ["Si", 0.6667, 0.1667, 0.4543], ["Si", 0.8333, 0.5, 0.4543], ["Si", 0.0, 0.8333, 0.4543], ["Si", 0.0, 0.3333, 0.4543], ["C", 1.0, 0.5, 0.44], ["C", 0.1667, 0.8333, 0.44], ["C", 0.0, 0.0, 0.44], ["C", 0.1667, 0.3333, 0.44], ["C", 0.3333, 0.6667, 0.44], ["C", 0.3333, 0.1667, 0.44], ["C", 0.5, 0.5, 0.44], ["C", 0.6667, 0.8333, 0.44], ["C", 0.5, 1.0, 0.44], ["C", 0.6667, 0.3333, 0.44], ["C", 0.8333, 0.6667, 0.44], ["C", 0.8333, 0.1667, 0.44], ["Si", 1.0, 0.5, 0.3967], ["Si", 0.1667, 0.8333, 0.3967], ["Si", 0.0, 0.0, 0.3967], ["Si", 0.1667, 0.3333, 0.3967], ["Si", 0.3333, 0.6667, 0.3967], ["Si", 0.3333, 0.1667, 0.3967], ["Si", 0.5, 0.5, 0.3967], ["Si", 0.6667, 0.8333, 0.3967], ["Si", 0.5, 1.0, 0.3967], ["Si", 0.6667, 0.3333, 0.3967], ["Si", 0.8333, 0.6667, 0.3967], ["Si", 0.8333, 0.1667, 0.3967], ["C", 0.1667, 0.6667, 0.3823], ["C", 0.3333, 0.0, 0.3823], ["C", 0.1667, 0.1667, 0.3823], ["C", 0.3333, 0.5, 0.3823], ["C", 0.5, 0.8333, 0.3823], ["C", 0.5, 0.3333, 0.3823], ["C", 0.6667, 0.6667, 0.3823], ["C", 0.8333, 0.0, 0.3823], ["C", 0.6667, 0.1667, 0.3823], ["C", 0.8333, 0.5, 0.3823], ["C", 0.0, 0.8333, 0.3823], ["C", 0.0, 0.3333, 0.3823], ["H", 0.1667, 0.6667, 0.3578], ["H", 0.3333, 0.0, 0.3578], ["H", 0.1667, 0.1667, 0.3578], ["H", 0.3333, 0.5, 0.3578], ["H", 0.5, 0.8333, 0.3578], ["H", 0.5, 0.3333, 0.3578], ["H", 0.6667, 0.6667, 0.3578], ["H", 0.8333, 0.0, 0.3578], ["H", 0.6667, 0.1667, 0.3578], ["H", 0.8333, 0.5, 0.3578], ["H", 0.0, 0.8333, 0.3578], ["H", 0.0, 0.3333, 0.3578], ["Si", 0.997, 0.5005, 0.0015], ["Si", 0.1647, 0.8338, 0.0014], ["Si", 0.9992, 0.9985, 0.9998], ["Si", 0.1614, 0.33, 0.9994], ["Si", 0.3297, 0.665, 0.0001], ["Si", 0.3333, 0.1662, 0.0004], ["Si", 0.498, 0.4994, 0.9987], ["Si", 0.6612, 0.8321, 0.9986], ["Si", 0.4967, 0.998, 0.001], ["Si", 0.6623, 0.3363, 0.9992], ["Si", 0.8372, 0.6705, 0.9985], ["Si", 0.8313, 0.1664, 0.0004], ["C", 0.1652, 0.6666, 0.0147], ["C", 0.3324, 0.9997, 0.0151], ["C", 0.1651, 0.1658, 0.0138], ["C", 0.3304, 0.4974, 0.0133], ["C", 0.4972, 0.8319, 0.0146], ["C", 0.4977, 0.3349, 0.0144], ["C", 0.6663, 0.6671, 0.0124], ["C", 0.8308, 0.9983, 0.0134], ["C", 0.6647, 0.1685, 0.0134], ["C", 0.8299, 0.501, 0.014], ["C", 0.9985, 0.8339, 0.0152], ["C", 0.9975, 0.3327, 0.0145], ["Si", 0.1667, 0.6668, 0.0578], ["Si", 0.3332, 0.9998, 0.0579], ["Si", 0.1664, 0.1664, 0.0573], ["Si", 0.3328, 0.499, 0.0571], ["Si", 0.4995, 0.8329, 0.0576], ["Si", 0.4997, 0.334, 0.0575], ["Si", 0.6669, 0.6668, 0.0567], ["Si", 0.8327, 0.9991, 0.0572], ["Si", 0.6664, 0.1675, 0.0573], ["Si", 0.8321, 0.5003, 0.0574], ["Si", 0.9993, 0.8333, 0.0578], ["Si", 0.9996, 0.333, 0.0577], ["C", 0.1667, 0.5, 0.0719], ["C", 0.3333, 0.8333, 0.0719], ["C", 0.1667, 1.0, 0.0719], ["C", 0.3333, 0.3333, 0.0719], ["C", 0.5, 0.6667, 0.0719], ["C", 0.5, 0.1667, 0.0719], ["C", 0.6667, 0.5, 0.0719], ["C", 0.8333, 0.8333, 0.0719], ["C", 0.6667, 1.0, 0.0719], ["C", 0.8333, 0.3333, 0.0719], ["C", 0.0, 0.6667, 0.0719], ["C", 0.0, 0.1667, 0.0719], ["Si", 0.1667, 0.5, 0.1153], ["Si", 0.3333, 0.8333, 0.1153], ["Si", 0.1667, 1.0, 0.1153], ["Si", 0.3333, 0.3333, 0.1153], ["Si", 0.5, 0.6667, 0.1153], ["Si", 0.5, 0.1667, 0.1153], ["Si", 0.6667, 0.5, 0.1153], ["Si", 0.8333, 0.8333, 0.1153], ["Si", 0.6667, 1.0, 0.1153], ["Si", 0.8333, 0.3333, 0.1153], ["Si", 0.0, 0.6667, 0.1153], ["Si", 0.0, 0.1667, 0.1153], ["C", 0.1667, 0.6667, 0.1297], ["C", 0.3333, 0.0, 0.1297], ["C", 0.1667, 0.1667, 0.1297], ["C", 0.3333, 0.5, 0.1297], ["C", 0.5, 0.8333, 0.1297], ["C", 0.5, 0.3333, 0.1297], ["C", 0.6667, 0.6667, 0.1297], ["C", 0.8333, 0.0, 0.1297], ["C", 0.6667, 0.1667, 0.1297], ["C", 0.8333, 0.5, 0.1297], ["C", 0.0, 0.8333, 0.1297], ["C", 0.0, 0.3333, 0.1297], ["Si", 0.1667, 0.6667, 0.1729], ["Si", 0.3333, 0.0, 0.1729], ["Si", 0.1667, 0.1667, 0.1729], ["Si", 0.3333, 0.5, 0.1729], ["Si", 0.5, 0.8333, 0.1729], ["Si", 0.5, 0.3333, 0.1729], ["Si", 0.6667, 0.6667, 0.1729], ["Si", 0.8333, 0.0, 0.1729], ["Si", 0.6667, 0.1667, 0.1729], ["Si", 0.8333, 0.5, 0.1729], ["Si", 0.0, 0.8333, 0.1729], ["Si", 0.0, 0.3333, 0.1729], ["C", 1.0, 0.5, 0.1872], ["C", 0.1667, 0.8333, 0.1872], ["C", 0.0, 0.0, 0.1872], ["C", 0.1667, 0.3333, 0.1872], ["C", 0.3333, 0.6667, 0.1872], ["C", 0.3333, 0.1667, 0.1872], ["C", 0.5, 0.5, 0.1872], ["C", 0.6667, 0.8333, 0.1872], ["C", 0.5, 1.0, 0.1872], ["C", 0.6667, 0.3333, 0.1872], ["C", 0.8333, 0.6667, 0.1872], ["C", 0.8333, 0.1667, 0.1872], ["Si", 1.0, 0.5, 0.2305], ["Si", 0.1667, 0.8333, 0.2305], ["Si", 0.0, 0.0, 0.2305], ["Si", 0.1667, 0.3333, 0.2305], ["Si", 0.3333, 0.6667, 0.2305], ["Si", 0.3333, 0.1667, 0.2305], ["Si", 0.5, 0.5, 0.2305], ["Si", 0.6667, 0.8333, 0.2305], ["Si", 0.5, 1.0, 0.2305], ["Si", 0.6667, 0.3333, 0.2305], ["Si", 0.8333, 0.6667, 0.2305], ["Si", 0.8333, 0.1667, 0.2305], ["C", 0.1667, 0.6667, 0.2449], ["C", 0.3333, 0.0, 0.2449], ["C", 0.1667, 0.1667, 0.2449], ["C", 0.3333, 0.5, 0.2449], ["C", 0.5, 0.8333, 0.2449], ["C", 0.5, 0.3333, 0.2449], ["C", 0.6667, 0.6667, 0.2449], ["C", 0.8333, 0.0, 0.2449], ["C", 0.6667, 0.1667, 0.2449], ["C", 0.8333, 0.5, 0.2449], ["C", 0.0, 0.8333, 0.2449], ["C", 0.0, 0.3333, 0.2449], ["H", 0.1667, 0.6667, 0.2694], ["H", 0.3333, 0.0, 0.2694], ["H", 0.1667, 0.1667, 0.2694], ["H", 0.3333, 0.5, 0.2694], ["H", 0.5, 0.8333, 0.2694], ["H", 0.5, 0.3333, 0.2694], ["H", 0.6667, 0.6667, 0.2694], ["H", 0.8333, 0.0, 0.2694], ["H", 0.6667, 0.1667, 0.2694], ["H", 0.8333, 0.5, 0.2694], ["H", 0.0, 0.8333, 0.2694], ["H", 0.0, 0.3333, 0.2694], ["O", 0.0725, 0.1037, 0.7198], ["O", 0.0763, 0.7266, 0.8397], ["Ti", 0.151, 0.8654, 0.76], ["Ti", 0.0732, 0.0037, 0.8192], ["O", 0.1598, 0.0287, 0.7792], ["Ti", 0.8083, 0.592, 0.7437], ["O", 0.3326, 0.6596, 0.9629], ["O", 0.2782, 0.8315, 0.781], ["O", 0.7127, 0.5246, 0.7809], ["O", 0.7166, 0.8834, 0.8636], ["O", 0.2788, 0.5144, 0.8319], ["Zr", 0.2268, 0.6781, 0.8213], ["O", 0.934, 0.829, 0.8979], ["O", 0.9822, 0.4908, 0.6644], ["O", 0.7342, 0.9702, 0.7086], ["O", 0.9658, 0.3597, 0.9136], ["O", 0.1774, 0.3448, 0.6647], ["O", 0.6641, 0.3252, 0.6642], ["O", 0.4993, 0.9981, 0.9631], ["Ti", 0.7553, 0.7377, 0.8799], ["O", 0.1954, 0.0189, 0.8513], ["O", 0.4742, 0.2807, 0.9061], ["O", 0.4623, 0.836, 0.8187], ["O", 0.5069, 0.6389, 0.7823], ["O", 0.2598, 0.5943, 0.7779], ["Ti", 0.6812, 0.6588, 0.6919], ["O", 0.165, 0.328, 0.7725], ["Ti", 0.7144, 0.1616, 0.7531], ["Ti", 0.3773, 0.1853, 0.8653], ["Zr", 0.2406, 0.2122, 0.7497], ["O", 0.3272, 0.1054, 0.7226], ["O", 0.8366, 0.0512, 0.9133], ["O", 0.0033, 0.0085, 0.6667], ["Ti", 0.8617, 0.3107, 0.8238], ["O", 0.1379, 0.3139, 0.9619], ["O", 0.5205, 0.6685, 0.7096], ["O", 0.5293, 0.8429, 0.9077], ["Zr", 0.8391, 0.3572, 0.6943], ["Zr", 0.4648, 0.8001, 0.7702], ["O", 0.6485, 0.3472, 0.9614], ["O", 0.8665, 0.2611, 0.7824], ["O", 0.1591, 0.8408, 0.9643], ["Zr", 0.1806, 0.844, 0.8791], ["O", 0.4065, 0.3396, 0.7859], ["Ti", 0.91, 0.0952, 0.6983], ["Ti", 0.0229, 0.8533, 0.9394], ["O", 0.3725, 0.3636, 0.719], ["O", 0.1066, 0.8513, 0.72], ["Ti", 0.9444, 0.5114, 0.9259], ["O", 0.9029, 0.2421, 0.7249], ["Ti", 0.2064, 0.3904, 0.8705], ["O", 0.1699, 0.8723, 0.664], ["O", 0.6163, 0.6149, 0.9085], ["O", 0.4362, 0.8475, 0.7259], ["Zr", 0.4193, 0.0891, 0.9309], ["Zr", 0.3183, 0.4987, 0.6941], ["Ti", 0.5757, 0.3343, 0.7988], ["O", 0.3573, 0.677, 0.6655], ["Zr", 0.0538, 0.4363, 0.7595], ["O", 0.9999, 0.3388, 0.8526], ["Ti", 0.53, 0.8493, 0.6921], ["O", 0.002, 0.9895, 0.9616], ["O", 0.0146, 0.5135, 0.8039], ["O", 0.7736, 0.4848, 0.9098], ["O", 0.7545, 0.3989, 0.826], ["O", 0.3179, 0.3163, 0.8585], ["O", 0.6658, 0.4813, 0.7134], ["O", 0.6415, 0.8321, 0.961], ["O", 0.004, 0.1151, 0.8308], ["O", 0.335, 0.1635, 0.6653], ["O", 0.6523, 0.989, 0.7675], ["Ti", 0.6096, 0.4419, 0.9289], ["O", 0.8295, 0.1577, 0.9625], ["O", 0.5152, 0.9793, 0.665], ["O", 0.9913, 0.503, 0.9647], ["O", 0.4067, 0.0179, 0.8799], ["O", 0.7275, 0.1284, 0.8456], ["O", 0.9188, 0.8373, 0.8169], ["O", 0.8059, 0.7413, 0.7246], ["O", 0.624, 0.1225, 0.9147], ["O", 0.0735, 0.6858, 0.911], ["O", 0.3054, 0.7569, 0.865], ["O", 0.2059, 0.9789, 0.9155], ["O", 0.5914, 0.2128, 0.7752], ["Ti", 0.6652, 0.0058, 0.9348], ["Zr", 0.4963, 0.2786, 0.6986], ["O", 0.9066, 0.4865, 0.7338], ["O", 0.6606, 0.8042, 0.6634], ["O", 0.0848, 0.218, 0.8942], ["O", 0.8624, 0.6878, 0.9606], ["Zr", 0.4576, 0.6505, 0.931], ["Ti", 0.3441, 0.4821, 0.7942], ["Ti", 0.1626, 0.9952, 0.692], ["O", 0.8154, 0.6635, 0.6638], ["O", 0.173, 0.4933, 0.7214], ["O", 0.502, 0.5054, 0.9602], ["O", 0.8519, 0.1849, 0.6659], ["Ti", 0.9974, 0.228, 0.9323], ["O", 0.5049, 0.4885, 0.6654], ["O", 0.9795, 0.7147, 0.7715], ["O", 0.3047, 0.5162, 0.8999], ["Zr", 0.8877, 0.1065, 0.8674], ["Zr", 0.8818, 0.6265, 0.8162], ["Zr", 0.5286, 0.9189, 0.8616], ["O", 0.7494, 0.6222, 0.8507], ["O", 0.6408, 0.2133, 0.7172], ["O", 0.346, 0.1638, 0.9636], ["O", 0.4859, 0.2215, 0.8335]]}, "definitions": "The barrier for holes is the channel's valence edge less the insulator's, and that for electrons is the insulator's conduction edge less the channel's. By our own rule, the glass's valence edge passes over one filled level for every 20 anions, which in oxides usually puts it 0.2 to 0.7 eV under the highest, and with nitrogen can put it further. Its conduction edge passes over up to as many empty levels that are spread over fewer than ten atoms.", "run_times": ["r²SCAN and HSE06 on the channel's crystal (8 atoms): 8 s on 16 vCPUs (Intel Xeon).", "melt, quench and vibrations of the glass with PET-MAD, 6 runs (105 atoms): 2,243 to 2,755 s each on 4 vCPUs (AMD EPYC).", "r²SCAN relaxation of the glass in the DFT code, 6 runs (105 atoms): 144 to 437 s each on 16 vCPUs (AMD EPYC, Intel Xeon).", "levels of the glass in the DFT code, once with HSE06 and twice with dielectric-dependent PBE0, 6 runs (105 atoms): 324 to 544 s each on 16 vCPUs (AMD EPYC, Intel Xeon).", "melt and quench of the insulator on the channel with PET-MAD, 10 runs (276 atoms): 504 to 1,427 s each on 16 vCPUs (AMD EPYC, Intel Xeon).", "r²SCAN relaxation of the stack in the DFT code, 10 runs (372 atoms): 204 to 576 s each on 16 vCPUs (Intel Xeon)."]}